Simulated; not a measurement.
{"formula": "Sr6N3H2Cl", "space_group": "P-3m1", "property": "electric field gradients and quadrupole couplings", "method": {"name": "r²SCAN", "program": "our DFT code", "known_error": "In our tests on 74 crystals, 83 quadrupole couplings of various elements lay typically 10% from the measured ones, and within 25% four times in five, though small ones can be far off."}, "notes": ["The gradients are for atoms at rest. Vzz is the tensor's principal value of largest size. A coupling is the size of eQVzz/h, for the isotope's tabulated quadrupole moment Q (Stone, IAEA, INDC(NDS)-0833, 2021). A site's number counts its element's sites in the structure's order.", "Our tests had no ²H, and no ¹⁴N in a molecule. Where water or a CH₃, NH₃ or NH₄ group turns, a measured coupling is an average, and can be far smaller.", "The remaining notes are on the crystal's structure and ground state.", "The gap in r²SCAN is typically 20 to 30% too narrow, by our tests."], "values": {"sites": {"Sr1": {"Vzz_1e21_V_per_m2": 4.81, "asymmetry": 0.0, "isotope": "87Sr", "quadrupole_coupling_size_MHz": 35.5, "highest_NQR_line_MHz": 5.91}, "Sr2": {"Vzz_1e21_V_per_m2": 4.87, "asymmetry": 0.0, "isotope": "87Sr", "quadrupole_coupling_size_MHz": 35.9, "highest_NQR_line_MHz": 5.98}, "Sr3": {"Vzz_1e21_V_per_m2": 2.44, "asymmetry": 0.0, "isotope": "87Sr", "quadrupole_coupling_size_MHz": 18.0, "highest_NQR_line_MHz": 3.0}, "N1": {"Vzz_1e21_V_per_m2": 1.3, "asymmetry": 0.0, "isotope": "14N", "quadrupole_coupling_size_MHz": 0.644, "highest_NQR_line_MHz": 0.483}, "N2": {"Vzz_1e21_V_per_m2": 1.26, "asymmetry": 0.0, "isotope": "14N", "quadrupole_coupling_size_MHz": 0.622, "highest_NQR_line_MHz": 0.467}, "H": {"Vzz_1e21_V_per_m2": 0.022, "asymmetry": 0.0, "isotope": "2H", "quadrupole_coupling_size_MHz": 0.0015, "highest_NQR_line_MHz": 0.0011}, "Cl": {"Vzz_1e21_V_per_m2": 2.1, "asymmetry": 0.0, "Vzz_axis": "along c", "isotope": "35Cl", "quadrupole_coupling_size_MHz": 4.14, "highest_NQR_line_MHz": 2.07}}}, "structure": {"cell": {"a": 3.835, "c": 19.656}, "sites": [["Sr", "2c", 0, 0, 0.2507], ["Sr", "2d", "1/3", "2/3", 0.0688], ["Sr", "2d", "1/3", "2/3", 0.6117], ["N", "1a", 0, 0, 0], ["N", "2d", "1/3", "2/3", 0.3197], ["H", "2d", "1/3", "2/3", 0.8402], ["Cl", "1b", 0, 0, 0.5]], "relaxed_in": "r²SCAN", "starting_structure": "a calculated one, made by putting other elements into a structure from the Materials Project or the Crystallography Open Database and relaxing it with the learned potential PET-OMat"}, "ground_state": {"method": "r²SCAN", "program": "our DFT code", "energy_above_hull_meV_per_atom": 2, "magnetic_order": "none"}, "repeats": [{"of": "a calculation of field gradients", "report": ["Electric field gradients at Cl, by VASP in r²SCAN, for the crystal at rest. Vzz is the tensor's principal value of largest size, in 10²¹ V/m², and η its asymmetry. C_Q is the size of eQVzz/h, for ³⁵Cl, which has spin 3/2 and Q = −81.7 mb. Every atom is held where it was in our DFT code's calculation of the field gradients.", "Cl: Vzz = +2.00 along c and η = 0, so ³⁵Cl has C_Q = 3.94 MHz and its NQR line at 1.97 MHz.", "Vzz at other sites: Sr1 +5.06, Sr2 +5.12, Sr3 +2.57, N1 +1.35, N2 +1.30, H +0.02.", "In our tests in r²SCAN, gradients of over 10²¹ V/m² differed between the two codes by 2.5% in the median, and by 14% or more at one site in ten.", "The number of sites follows from the structure, which the repeat holds, so it isn't checked."]}], "notes_on_the_results": {"notes": ["By Löwdin's projections, Cl's p orbital along the axis of Vzz holds 1.79 electrons, and the two across it 1.83 each on average. These counts move charge from anions to cations, so they compare only between sites with like neighbours, and to about 0.03 electron. In our tests an imbalance of under 0.2 electron followed the gradient poorly."]}, "run_times": {"this_property": ["Our DFT code, r²SCAN single point with electric field gradients (12 atoms, 200 k-points): 14 s on 4 vCPUs (Intel Xeon).", "Our DFT code, r²SCAN single point (12 atoms, 200 k-points): 18 s on 4 vCPUs (Intel Xeon).", "Together these used 2.1 vCPU-minutes."]}}